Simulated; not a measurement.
{"formula": "Ca2MgAsP", "space_group": "Cmc2_1", "property": "Seebeck coefficient against doping and temperature", "of": {"carriers": "holes"}, "method": {"name": "Boltzmann equation at a constant relaxation time, on r²SCAN's bands with spin–orbit coupling", "program": "The DFT code and BoltzTraP2 26.3.1", "known_error": "In our only tests with gaps over 1 eV in r²SCAN, on three oxides and TiCoSb, whose gaps reach 2.2 eV, it fell short of all 14 measured coefficients, typically by a third."}, "notes": ["BoltzTraP2 interpolated the bands from 202 k-points that symmetry leaves distinct, and misses further points near the edges by about 2 meV.", "Each mass is that of one parabolic band with as many holes and the same conductivity or Seebeck coefficient.", "The values without an axis are for grains of all orientations side by side.", "While one sign of carrier conducts, the coefficient depends on how the relaxation time changes with energy, and not on its length. The second set of values has scattering in proportion to the density of states, which in doped crystals missed measurements by more, nearly always falling short, and sometimes had the wrong sign.", "Doping only moves the Fermi level in the static crystal's bands, which is crude at 10²¹ per cm³. Phonon drag and polarons are left out, and whether the crystal can be so doped or so heated isn't calculated.", "The remaining notes are on the crystal's structure and ground state.", "The gap in r²SCAN is typically 20 to 30% too narrow, by our tests."], "caution": "Some of these results are doubtful; see the notes after them.", "values": {"net_doping_per_cm3": [1e+18, 1e+19, 1e+20, 1e+21], "seebeck_coefficient_microvolt_per_K": {"300 K": [518, 324, 158, 62], "600 K": [644, 447, 259, 114], "900 K": [716, 518, 324, 154]}, "seebeck_coefficient_with_scattering_by_density_of_states_microvolt_per_K": {"300 K": [439, 246, 86, 20], "600 K": [548, 352, 167, 49], "900 K": [618, 421, 230, 81]}, "seebeck_coefficient_by_axis_microvolt_per_K": {"a": {"300 K": [517, 323, 157, 62], "600 K": [645, 448, 261, 118], "900 K": [720, 522, 328, 160]}, "b": {"300 K": [528, 333, 161, 65], "600 K": [648, 451, 262, 120], "900 K": [722, 524, 331, 163]}, "c": {"300 K": [512, 319, 157, 57], "600 K": [639, 442, 254, 100], "900 K": [700, 502, 308, 131]}}, "conductivity_over_relaxation_time_1e18_per_ohm_m_s": {"300 K": [0.027, 0.27, 2.6, 20], "600 K": [0.024, 0.24, 2.3, 19], "900 K": [0.021, 0.21, 2.0, 18]}, "conductivity_over_relaxation_time_by_axis_1e18_per_ohm_m_s": {"a": {"300 K": [0.04, 0.39, 3.7, 29], "600 K": [0.034, 0.34, 3.3, 28], "900 K": [0.03, 0.3, 3.0, 27]}, "b": {"300 K": [0.021, 0.21, 2.0, 16], "600 K": [0.019, 0.19, 1.8, 16], "900 K": [0.017, 0.17, 1.6, 15]}, "c": {"300 K": [0.022, 0.22, 2.0, 16], "600 K": [0.018, 0.18, 1.8, 14], "900 K": [0.015, 0.15, 1.5, 12]}}, "undoped_seebeck_coefficient_microvolt_per_K": {"900 K": -456}, "undoped_seebeck_coefficient_with_scattering_by_density_of_states_microvolt_per_K": {"900 K": -827}, "undoped_seebeck_coefficient_by_axis_microvolt_per_K": {"a": {"900 K": -624}, "b": {"900 K": -27}, "c": {"900 K": -205}}, "undoped_conductivity_over_relaxation_time_1e18_per_ohm_m_s": {"900 K": 0.00025}, "undoped_conductivity_over_relaxation_time_by_axis_1e18_per_ohm_m_s": {"a": {"900 K": 0.00049}, "b": {"900 K": 0.00012}, "c": {"900 K": 0.00013}}, "undoped_carriers_of_each_sign_per_cm3": {"900 K": 3200000000000000.0}, "fermi_level_below_the_valence_band_top_eV": {"300 K": [-0.09, -0.03, 0.05, 0.21], "600 K": [-0.24, -0.12, 0.01, 0.19], "900 K": [-0.43, -0.25, -0.07, 0.16]}, "conductivity_mass_in_electron_masses": {"300 K": [1.0, 1.0, 1.1, 1.4], "600 K": [1.2, 1.2, 1.2, 1.5], "900 K": [1.4, 1.4, 1.4, 1.6]}, "seebeck_mass_in_electron_masses": {"300 K": [1.2, 1.2, 1.4, 2.1], "600 K": [1.6, 1.6, 1.7, 2.1], "900 K": [1.9, 1.9, 1.9, 2.1]}, "highest_power_factor_over_relaxation_time_1e10_W_per_m_K2_s": {"300 K": 7.8, "600 K": 25, "900 K": 43}, "doping_at_that_power_factor_per_cm3": {"300 K": 7e+20, "600 K": 1e+21, "900 K": 1e+21}, "seebeck_coefficient_at_that_power_factor_microvolt_per_K": {"300 K": 73, "600 K": 114, "900 K": 154}, "with_a_coefficient_of_at_least_100_microvolt_per_K": {"highest_power_factor_over_relaxation_time_1e10_W_per_m_K2_s": {"300 K": 7.6}, "doping_at_that_power_factor_per_cm3": {"300 K": 3e+20}, "seebeck_coefficient_at_that_power_factor_microvolt_per_K": {"300 K": 100}}, "gap_of_these_bands_eV": 1.65}, "structure": {"cell": {"a": 4.219, "b": 15.943, "c": 7.286}, "sites": [["Ca", "4a", 0, 0.0388, 0], ["Ca", "4a", 0, 0.2051, 0.35], ["Mg", "4a", 0, 0.4016, 0.1576], ["As", "4a", 0, 0.4375, 0.7951], ["P", "4a", 0, 0.1755, 0.7465]], "relaxed_in": "r²SCAN", "starting_structure": "a calculated one from the Open Quantum Materials Database"}, "ground_state": {"method": "r²SCAN", "program": "dft", "energy_above_hull_meV_per_atom": 0, "magnetic_order": "none"}, "notes_on_the_results": {"notes": ["The bands have a gap of 1.65 eV, against a gap of 1.70 eV without spin–orbit coupling.", "Within 0.3 eV of their top, the valence bands have maxima at Γ (one valley), at Γ (one valley, 0.07 eV lower), at Γ (one valley, 0.18 eV lower) and at the zone-boundary point k = (0, 0, 0.5) (one valley, in one spin–orbit branch, 0.27 eV lower). Here k is in the reciprocal axes of the conventional cell. Valleys with a barrier of under 15 meV between them count as one. Where the coupling parts the spins, a valley that is named for a point may lie beside it.", "The undoped values hang on the gap, and the coefficient above all on the assumption that electrons and holes have the same relaxation time. At 900 K they hold only for a perfect crystal, since a real one's defects can outnumber so few carriers. At 900 K the coefficient can be tens of μV/K off, since the sums count no state over 18 kT from the Fermi level. At 300 and 600 K the gap is too wide for the sums to give them.", "The highest power factor is sought among the dopings of 10¹⁷ to 10²¹ per cm³ that give the coefficient the carriers' own sign, and leave the Fermi level within 0.5 eV of the gap. At 600 and 900 K it is still rising at one of those limits. At 300 K its coefficient is under 100 μV/K in size, so the carriers' own conduction of heat would leave a poor thermoelectric."]}, "run_times": {"this_property": ["r²SCAN+SOC single point with band energies, 3 runs (10 atoms, 48 k-points): from 22 s (bands at 40 k-points) to 37 s (bands at 98 k-points) on 16 vCPUs (AMD EPYC), summing to 93 s.", "BoltzTraP2, band interpolation and Boltzmann transport (10 atoms, 24 bands, 202 irreducible k-points): 8 s on 4 vCPUs (AMD EPYC).", "BoltzTraP2, band interpolation and search for valleys (10 atoms, 24 bands, 202 irreducible k-points): 4 s on 4 vCPUs (AMD EPYC).", "Together these used 26 vCPU-minutes."]}}